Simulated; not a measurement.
{"formula": "ZrPt9Ga2", "space_group": "P4/mmm", "property": "Bader charges", "method": {"name": "r²SCAN, with Bader's analysis of the density", "program": "our DFT code", "known_error": "In our tests on over 100 crystals, our DFT code's and VASP's mean charges of an element differed by 0.01 e in the median, and by about 0.3 e at most, in perchlorates, where our DFT code's match a calculation with all the electrons."}, "notes": ["Sites are numbered by element in the order of the structure's list, and are given only where an element's atoms differ by 0.05 e or more.", "A Bader charge is not an oxidation state: in a salt it's usually smaller, and in an alloy it also counts how the atoms share the space.", "Our own script averages the atoms' charges, and gives any maximum of the density on a bond between two like atoms of a non-metal or metalloid to those atoms.", "Electrons between the atoms, as in an electride, count as an atom's unless the density has a maximum there.", "The values leave out spin–orbit coupling."], "values": {"mean_charges_e": {"Zr": 1.96, "Pt": -0.43, "Ga": 0.97}, "charges_of_unlike_sites_e": {"Pt1": -0.62, "Pt2": -0.36, "Pt3": -0.34, "Pt4": -0.47}, "mean_basin_volumes_Å3": {"Zr": 11.2, "Pt": 16.9, "Ga": 10.5}}, "structure": {"cell": {"a": 3.959, "c": 11.782}, "sites": [["Zr", "1a", 0, 0, 0], ["Pt", "1c", 0.5, 0.5, 0], ["Pt", "2e", 0, 0.5, 0.5], ["Pt", "2h", 0.5, 0.5, 0.3358], ["Pt", "4i", 0, 0.5, 0.171], ["Ga", "2g", 0, 0, 0.3403]], "relaxed_in": "r²SCAN", "starting_structure": "a calculated one from the Alexandria database"}, "ground_state": {"method": "r²SCAN", "program": "our DFT code", "energy_above_hull_meV_per_atom": 4, "magnetic_order": "none"}, "run_times": {"this_property": ["Our DFT code, r²SCAN single point with Bader charges (12 atoms, 486 k-points): 44 s on 4 vCPUs (Intel Xeon)."]}}